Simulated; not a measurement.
{"film": "amorphous Hf₂Si₂O₅N₂", "gas": "HBr", "bond": "Hf–O", "reaction": "Hf–O + HBr → Hf–Br + H–O", "method": "Plane-wave PAW DFT in VASP 6.6.1, at Γ, in fixed periodic cells with one molecule and no spin. The learned potential PET-MAD, with D3(BJ), proposed paths from each bond's roomiest sides, chose the bonds that DFT repeats, and chose the optimiser's steps. r²SCAN+rVV10 converged every minimum and saddle on its own forces at 400 eV, and relaxed down both sides of each saddle. Vibrations, and the energies that an outcome or a doubt quotes, are also at those settings. The other energies are single points at those structures, at 600 eV and with harder PAW datasets for most non-metals, in r²SCAN+rVV10, r²SCAN, rev-vdW-DF2 and PBE0-D3(BJ), of which the last three may prefer other structures. The top and the products were also tried as a triplet and with opposed spins, in r²SCAN+rVV10.", "cells": "The film is modelled by 6 periodic cells, with no surface, which were chosen from 12 for a low energy, a wide gap and few dangling bonds. First the learned potential PET-MAD-S 1.6 quenched them from the melt at a median of about 70 K/ps, with springs to keep hot anions from pairing. r²SCAN, in an earlier build of our DFT code, then aged each by keeping whichever of over 100 local disturbances lowered it, and r²SCAN+rVV10 relaxed it to zero stress. This record uses 3 of them, with their atoms relaxed again in VASP.", "atoms_in_a_cell": {"Hf": 20, "N": 20, "O": 50, "Si": 20}, "check_against_measurements": "These reactions missed our check against the literature, which is thin, and covers only H₂O and H₂ at Si–O, Ge–O, Si–Si and Si–N. With zero-point energies, r²SCAN+rVV10's lowest energies of reaction were 0.5 to 1.6 eV under four measured enthalpies, in silica, a sodium silicate and amorphous silicon, with one sign right. That mean error of 1.1 eV, or 530% of their size, misses both our first mark of 35% and the looser 0.3 eV that replaced it. Looking afterwards, we found each measured value between our lowest and typical ones, so these quickly made cells' most strained bonds are probably weaker than those that such measurements see. Only two of three measured orders were right, as H₂ came out harder to free from silicon than from its nitride. Two barriers met their mark of 25% on average, which says little: H₂'s release from silicon was 36% too high, and SiO₂'s typical barrier for H₂O matched a value that a model only extrapolates from the growth of cracks.", "known_errors": "In 14 such reactions of small molecules, all four functionals put the top too low against CCSD(T), by 0.16 to 0.23 eV on average (12 to 18%). So their agreement doesn't bound the error, and a rate may be 10³ to 10⁴ times too high at 25 °C, though tunnelling would raise the true one. Their energies of reaction were 0.03 to 0.05 eV off (4 to 8%). At 26 bonds in films, none of them a sulphide or selenide, our second DFT code agreed in r²SCAN+rVV10 to about 0.01 eV (1 to 2%). So did a 2×2×2 mesh, but for In₂O₃ and silicon's Si–Si, where it was 0.05 to 0.08 eV higher (3 to 13%). The search can miss the molecule's lowest pose near a bond, which leaves a barrier too low. The rest is by the learned potential. In a cell twice as wide, tops moved by 0.05 eV on average (3%) and products by 0.08 eV (13%), mostly down. The choice of random bonds leaves a typical value unsure by about 0.2 eV (11% of a top, and 27% of an energy of reaction), and a lowest value depends on these cells' few most strained bonds. The search is less sure in a film with a metal. In three of six such cases, twice the effort found a top or products 0.3 to 0.4 eV lower (about half the lowest values' mean size). It moved medians by up to 0.4 eV (45% of their mean size) for H₂O, and by up to 1.9 eV (160%) for HBr in Al₂O₃, so a large molecule's typical values in a dense film mean little.", "definitions": "The molecule H–Y splits across one of the film's bonds M–X, to give M–Y and X–H. Here M is Hf, X is O, and Y is the molecule's Br. At a metal, Y usually ends among several cations, of which M is only one and needn't be the nearest, so a film's different bonds can give much the same products. Energies over the free gas include the strain of making room in a cell of fixed volume, which a surface would spare, and which can outweigh the bonds' own energies in a dense film or for a large molecule. The molecule reacts alone, inside the film. A second molecule, a surface, a charge or a radical can lower the barrier greatly. Other reactions, as where H goes to an atom that isn't bonded to M, weren't searched, and may be easier or end lower. These products too may lie lower once they have moved further apart. The top is the path's highest saddle, and the barrier counts from the lowest minimum found before it, which is usually the intact molecule near the bond or bound to M. Its way through the film to that minimum isn't included, and may be the slower step. The potential also proposed other forms of the molecule and of the products near the path's two ends, and the ways between those and the path weren't followed. The energy of reaction is that of the products' lowest form found. Where the film relaxed lower once the gas was taken away, energies count from that. Rates are for one bond, by harmonic transition-state theory, with no tunnelling or back reaction. Only the molecule, M, X and X's own H vibrate, none more softly than 60 cm⁻¹. A prefactor goes with the barrier as given, and so holds the zero-point term. The rate at 1 bar is the rate once there times the chance that a molecule is there, in equilibrium with an ideal gas, and free energies have each gas at 1 bar. The film needn't last at these temperatures.", "search": "The cells have 244 such bonds. The potential searched 24 at random, and 24 more whose tops or products were their cell's lowest in a quicker look at the rest. At the random ones it found products that didn't last at 8, the molecule splitting at another bond first at 6, a saddle at 4, the molecule falling apart once it was put there at 3, other bonds reacting too or instead at 2 and no path at 1. Those counts aren't DFT's.", "summary_eV": {"the lowest top over the free gas": {"r²SCAN+rVV10": 0.55, "r²SCAN": 0.99, "rev-vdW-DF2": 0.68, "PBE0-D3(BJ)": 0.48, "note": "Of the 7 bonds studied, the molecule splits at another bond first at 3 and falls apart with no barrier once it's put there at 3. The lowest start with no barrier lies about 1.3 eV over the free gas, in r²SCAN+rVV10. By the potential, the molecule splits at another bond first at 6 of 24 random bonds, so it may have easier ways to react. M and X stay bonded."}, "the barrier at the bond with the lowest top": {"r²SCAN+rVV10": 0.14, "r²SCAN": 0.14, "rev-vdW-DF2": 0.14, "PBE0-D3(BJ)": 0.14, "note": "Of the 7 bonds studied, the molecule splits at another bond first at 3 and falls apart with no barrier once it's put there at 3. By the potential, the molecule splits at another bond first at 6 of 24 random bonds, so it may have easier ways to react. M and X stay bonded."}, "the lowest energy of reaction": {"r²SCAN+rVV10": -1.28, "r²SCAN": -0.84, "rev-vdW-DF2": -1.11, "PBE0-D3(BJ)": -1.32, "note": "M and X stay bonded."}, "a typical top over the free gas": {"note": "Of the 3 typical bonds studied, the molecule splits at another bond first at 1 and falls apart with no barrier once it's put there at 2."}, "a typical barrier": {"note": "None is given at a metal, where it would mostly measure dragging a bound molecule from another cation to a crowded bond."}, "a typical energy of reaction": {"r²SCAN+rVV10": 1.56, "r²SCAN": 2.01, "rev-vdW-DF2": 1.63, "PBE0-D3(BJ)": 1.31, "note": "It's over 3 bonds. The potential found a path of this reaction's own at only 7 of 24 random bonds. M and X stay bonded at 3 of them."}}, "methods_agree_on": {"the sign of the lowest energy of reaction": true, "the sign of a typical energy of reaction": true, "the order of their energies of reaction": false}, "bonds": [{"cell": 1, "atoms_M_and_X": [3, 74], "chosen_for": "being typical", "outcome": "By DFT, the molecule splits at another bond first, so only these products are given, as DFT relaxed them from the potential's. M and X stay bonded in the products.", "over_the_free_gas_and_the_bare_film_eV": {"products": {"r²SCAN+rVV10": 1.75, "r²SCAN": 2.2, "rev-vdW-DF2": 1.87, "PBE0-D3(BJ)": 1.46}}, "r²SCAN+rVV10": {"zero-point_energies_to_add_eV": {"products": 0.16}, "bare_film": {"M's_neighbours_Å": "O 2.07, N 2.08, O 2.09, N 2.14, O 2.22, O 2.27, O 2.60", "X's_neighbours_Å": "Hf 2.01, Hf 2.05, Hf 2.09", "angles_at_X_from_M_degrees": [99, 132], "distances_Å": {"M–X": 2.09}, "Bader_charges": {"M": 2.56, "X": -1.3}, "gap_at_Γ_eV": {"r²SCAN+rVV10": 3.65, "PBE0-D3(BJ)": 5.32}}, "products": {"distances_Å": {"M–X": 2.29, "M–Y": 2.91, "Y–H": 3.89, "X–H": 1.02}, "Bader_charges": {"M": 2.52, "X": -1.37, "Y": -0.56, "H": 0.63}, "Y's_neighbours_Å": "Hf 2.61, Hf 2.86, Hf 2.91", "other_bonds_changed": {"made": {"Hf–Br(Y)": 2}}, "gap_at_Γ_eV": {"r²SCAN+rVV10": 3.5, "PBE0-D3(BJ)": 5.19}}, "atoms_about_M_in_the_products_Å": "Hf(M) 0.00 0.00 0.00; O -0.84 -0.02 1.85; N 0.61 1.96 0.40; N 1.27 -1.73 0.15; O 1.80 0.43 -1.22; O(X) -0.34 -0.81 -2.11; O -2.41 -0.25 0.00; O -1.15 -2.43 -0.04; H(H) -0.07 -1.79 -2.24; Br(Y) -1.61 1.74 -1.68; Si 0.35 -3.08 -0.36; Hf -2.47 -0.99 -1.81; Hf -0.12 0.76 -3.60; O 0.80 2.38 -2.91; N 0.26 -3.35 -2.08; O 2.64 -2.01 -2.78; O -2.07 -0.39 -3.94; Si 1.50 -3.12 -3.23; O -1.92 -3.27 -3.65; Si -0.87 -4.41 -2.95; O -2.30 3.96 -2.92; N 0.87 -2.81 -4.78", "rates": {"25 °C": {"free_energy_of_reaction_eV": 2.38}, "400 °C": {"free_energy_of_reaction_eV": 3.03}, "900 °C": {"free_energy_of_reaction_eV": 3.86}}}}, {"cell": 1, "atoms_M_and_X": [3, 89], "chosen_for": "being typical", "outcome": "Once put beside the bond, the molecule falls apart with no barrier. It was let go from a structure that the potential had relaxed with the molecule held together, which is no minimum, and which r²SCAN+rVV10 at 400 eV puts about 3.5 eV over the free gas. The products' lowest form is 0.14 eV under the path's own end. M and X stay bonded in the products.", "over_the_free_gas_and_the_bare_film_eV": {"products": {"r²SCAN+rVV10": 2.04, "r²SCAN": 2.49, "rev-vdW-DF2": 2.13, "PBE0-D3(BJ)": 1.8}}, "r²SCAN+rVV10": {"zero-point_energies_to_add_eV": {"products": 0.17}, "bare_film": {"M's_neighbours_Å": "O 2.07, N 2.08, O 2.09, N 2.14, O 2.22, O 2.27, O 2.60", "X's_neighbours_Å": "Hf 1.97, Hf 2.04, Hf 2.27", "angles_at_X_from_M_degrees": [101, 106], "distances_Å": {"M–X": 2.27}, "Bader_charges": {"M": 2.56, "X": -1.28}, "gap_at_Γ_eV": {"r²SCAN+rVV10": 3.65, "PBE0-D3(BJ)": 5.32}}, "products": {"distances_Å": {"M–X": 2.59, "M–Y": 2.72, "Y–H": 4.16, "X–H": 1.0}, "Bader_charges": {"M": 2.53, "X": -1.35, "Y": -0.61, "H": 0.66}, "Y's_neighbours_Å": "Hf 2.72, Hf 2.82, Hf 3.16", "other_bonds_changed": {"made": {"Hf–Br(Y)": 2}, "parted": {"Hf–O": 1}}, "gap_at_Γ_eV": {"r²SCAN+rVV10": 2.99, "PBE0-D3(BJ)": 4.6}}, "atoms_about_M_in_the_products_Å": "Hf(M) 0.00 0.00 0.00; O -1.05 -0.11 1.76; N 0.14 2.09 -0.08; O -0.27 -0.35 -2.06; O -2.15 -0.03 -0.30; N 1.41 -1.73 0.03; O -1.06 -2.32 -0.10; O(X) 2.16 0.59 -1.31; Br(Y) 1.82 0.84 1.84; H(H) 2.31 0.64 -2.29; Hf 2.03 2.63 -0.76; Hf -0.39 0.38 3.54; Hf 3.28 -1.33 -0.93; Hf -0.05 0.82 -3.69; O 0.00 2.67 2.75; N 3.02 -1.70 2.60; O 2.69 -2.05 -2.74; O 1.92 0.81 -4.00; O 4.28 0.70 1.30; O 1.62 0.05 4.52; O 4.09 2.59 -0.41; O 4.71 -0.11 -1.60; O 2.74 3.34 -2.51", "rates": {"25 °C": {"free_energy_of_reaction_eV": 2.68}, "400 °C": {"free_energy_of_reaction_eV": 3.3}, "900 °C": {"free_energy_of_reaction_eV": 4.11}}}}, {"cell": 1, "atoms_M_and_X": [5, 70], "chosen_for": "being typical", "no_result": "r²SCAN+rVV10 gave no result here. The products fell back."}, {"cell": 1, "atoms_M_and_X": [10, 52], "chosen_for": "a low top", "outcome": "Once put beside the bond, the molecule falls apart with no barrier. It was let go from a structure that the potential had relaxed with the molecule held together, which is no minimum, and which r²SCAN+rVV10 at 400 eV puts about 1.3 eV over the free gas.", "over_the_free_gas_and_the_bare_film_eV": {"products": {"r²SCAN+rVV10": 0.09, "r²SCAN": 0.56, "rev-vdW-DF2": 0.3, "PBE0-D3(BJ)": -0.08}}, "r²SCAN+rVV10": {"zero-point_energies_to_add_eV": {"products": 0.17}, "bare_film": {"M's_neighbours_Å": "O 1.92, O 2.01, O 2.07, O 2.11, N 2.28, O 2.70", "X's_neighbours_Å": "Si 1.67, Hf 2.01, Hf 2.54", "angles_at_X_from_M_degrees": [94, 162], "distances_Å": {"M–X": 2.01}, "Bader_charges": {"M": 2.63, "X": -1.46}, "gap_at_Γ_eV": {"r²SCAN+rVV10": 3.65, "PBE0-D3(BJ)": 5.32}}, "products": {"distances_Å": {"M–X": 2.51, "M–Y": 2.77, "Y–H": 3.03, "X–H": 0.98}, "Bader_charges": {"M": 2.58, "X": -1.47, "Y": -0.61, "H": 0.65}, "Y's_neighbours_Å": "Hf 2.77, Hf 2.80, Hf 2.92, Hf 3.37", "other_bonds_changed": {"made": {"Hf–Br(Y)": 2, "Hf–O": 1}, "parted": {"Hf–O(X)": 1}}, "gap_at_Γ_eV": {"r²SCAN+rVV10": 3.45, "PBE0-D3(BJ)": 5.13}}, "atoms_about_M_in_the_products_Å": "Hf(M) 0.00 0.00 0.00; O -1.64 0.00 -1.01; O 1.22 1.62 -0.30; O -0.61 -1.08 1.67; O -0.83 1.64 1.22; N 2.15 -0.64 0.43; O(X) -0.28 -2.30 -0.96; H(H) -1.08 -1.87 -1.33; Br(Y) 0.74 0.15 -2.67; Hf 3.24 0.58 -1.21; Hf 0.86 2.86 -1.96; N 1.21 -3.27 1.22; O 3.00 -1.36 -2.00; O -2.28 -3.25 0.72; Si -0.28 -3.91 -1.44; O 1.42 -4.13 -1.45; O 0.52 2.62 -3.88; N -1.19 -3.86 -2.90", "rates": {"25 °C": {"free_energy_of_reaction_eV": 0.73}, "400 °C": {"free_energy_of_reaction_eV": 1.34}, "900 °C": {"free_energy_of_reaction_eV": 2.13}}}}, {"cell": 2, "atoms_M_and_X": [5, 69], "chosen_for": "low products", "outcome": "By the potential, the molecule splits at another bond first, so only these products are given, as DFT relaxed them from the potential's.", "over_the_free_gas_and_the_bare_film_eV": {"products": {"r²SCAN+rVV10": -1.25, "r²SCAN": -0.82, "rev-vdW-DF2": -0.9, "PBE0-D3(BJ)": -1.47}}, "r²SCAN+rVV10": {"zero-point_energies_to_add_eV": {"products": 0.12}, "bare_film": {"M's_neighbours_Å": "O 1.96, O 2.02, O 2.07, O 2.21, O 2.24, O 2.24", "X's_neighbours_Å": "Si 1.68, Hf 2.16, Hf 2.24", "angles_at_X_from_M_degrees": [98, 142], "distances_Å": {"M–X": 2.24}, "Bader_charges": {"M": 2.64, "X": -1.51}, "gap_at_Γ_eV": {"r²SCAN+rVV10": 3.14, "PBE0-D3(BJ)": 4.85}}, "products": {"distances_Å": {"M–X": 3.12, "M–Y": 2.83, "Y–H": 3.75, "X–H": 1.08}, "Bader_charges": {"M": 2.58, "X": -1.5, "Y": -0.62, "H": 0.65}, "Y's_neighbours_Å": "Hf 2.60, Hf 2.83", "other_bonds_changed": {"made": {"Hf–O": 1, "Hf–Br(Y)": 1}, "parted": {"Hf–O": 1}}, "gap_at_Γ_eV": {"r²SCAN+rVV10": 3.43, "PBE0-D3(BJ)": 5.1}}, "atoms_about_M_in_the_products_Å": "Hf(M) 0.00 0.00 0.00; O 1.96 -0.03 0.41; O 0.00 -1.66 -1.19; O -0.19 1.68 1.17; O 0.70 1.41 -1.34; O 0.04 -1.14 1.81; H(H) -0.47 -1.02 -2.28; Br(Y) -2.64 -0.68 0.77; O(X) -0.81 -0.28 -2.99; O -2.37 2.17 -0.05; O 2.33 -0.23 -2.56; Hf -1.37 -2.60 1.98; Hf 0.82 0.99 -3.51; Hf -0.38 -3.55 -1.62; Si -2.36 -0.41 -3.64; N -3.44 -0.97 -2.50; O -0.99 -3.06 -3.38; O -4.57 0.71 -0.82; O -2.51 1.08 -4.24; N -2.38 -1.48 -4.96", "rates": {"25 °C": {"free_energy_of_reaction_eV": -0.67}, "400 °C": {"free_energy_of_reaction_eV": -0.04}, "900 °C": {"free_energy_of_reaction_eV": 0.78}}}}, {"cell": 2, "atoms_M_and_X": [16, 81], "chosen_for": "a low top", "outcome": "By DFT, the molecule splits at another bond first, so only these products are given, as DFT relaxed them from the potential's. M and X stay bonded in the products.", "over_the_free_gas_and_the_bare_film_eV": {"products": {"r²SCAN+rVV10": -1.28, "r²SCAN": -0.84, "rev-vdW-DF2": -1.11, "PBE0-D3(BJ)": -1.32}}, "r²SCAN+rVV10": {"zero-point_energies_to_add_eV": {"products": 0.15}, "bare_film": {"M's_neighbours_Å": "O 1.99, O 2.02, O 2.05, O 2.08, N 2.14", "X's_neighbours_Å": "Si 1.58, Hf 2.05", "angles_at_X_from_M_degrees": [139], "distances_Å": {"M–X": 2.05}, "Bader_charges": {"M": 2.64, "X": -1.5}, "gap_at_Γ_eV": {"r²SCAN+rVV10": 3.14, "PBE0-D3(BJ)": 4.85}}, "products": {"distances_Å": {"M–X": 2.32, "M–Y": 3.2, "Y–H": 3.26, "X–H": 0.98}, "Bader_charges": {"M": 2.58, "X": -1.48, "Y": -0.69, "H": 0.68}, "Y's_neighbours_Å": "Hf 2.75, Hf 3.20", "other_bonds_changed": {"made": {"Hf–Br(Y)": 1}}, "gap_at_Γ_eV": {"r²SCAN+rVV10": 2.87, "PBE0-D3(BJ)": 4.46}}, "atoms_about_M_in_the_products_Å": "Hf(M) 0.00 0.00 0.00; O -0.50 -1.13 1.56; O -1.52 1.32 0.08; N 1.09 1.56 0.73; O 1.28 -1.21 -1.07; O(X) -1.15 -0.74 -1.87; H(H) -0.36 -1.15 -2.28; Br(Y) 0.80 1.88 -2.46; Si -2.28 -0.01 -2.84; O -2.62 1.45 -2.37; O -3.63 -0.84 -2.91; O 0.46 -1.37 -4.50; O -1.79 -0.24 -4.42; Hf 0.07 4.48 -1.94", "rates": {"25 °C": {"free_energy_of_reaction_eV": -0.69}, "400 °C": {"free_energy_of_reaction_eV": -0.12}, "900 °C": {"free_energy_of_reaction_eV": 0.6}}}}, {"cell": 3, "atoms_M_and_X": [15, 69], "chosen_for": "being typical", "outcome": "Once put beside the bond, the molecule falls apart with no barrier. It was let go from a structure that the potential had relaxed with the molecule held together, which is no minimum, and which r²SCAN+rVV10 at 400 eV puts about 2.5 eV over the free gas. M and X stay bonded in the products.", "over_the_free_gas_and_the_bare_film_eV": {"products": {"r²SCAN+rVV10": 0.89, "r²SCAN": 1.35, "rev-vdW-DF2": 0.91, "PBE0-D3(BJ)": 0.68}}, "r²SCAN+rVV10": {"zero-point_energies_to_add_eV": {"products": 0.16}, "bare_film": {"M's_neighbours_Å": "O 1.96, O 1.97, O 2.10, N 2.16, N 2.26, O 2.38", "X's_neighbours_Å": "Hf 1.93, Hf 1.97", "angles_at_X_from_M_degrees": [132], "distances_Å": {"M–X": 1.97}, "Bader_charges": {"M": 2.56, "X": -1.23}, "gap_at_Γ_eV": {"r²SCAN+rVV10": 3.23, "PBE0-D3(BJ)": 4.96}}, "products": {"distances_Å": {"M–X": 2.18, "M–Y": 2.86, "Y–H": 3.16, "X–H": 1.0}, "Bader_charges": {"M": 2.56, "X": -1.32, "Y": -0.59, "H": 0.66}, "Y's_neighbours_Å": "Hf 2.74, Hf 2.79, Hf 2.86", "other_bonds_changed": {"made": {"Hf–Br(Y)": 2}}, "gap_at_Γ_eV": {"r²SCAN+rVV10": 3.26, "PBE0-D3(BJ)": 4.98}}, "atoms_about_M_in_the_products_Å": "Hf(M) 0.00 0.00 0.00; O -1.53 -0.70 -0.95; O 1.36 0.70 1.40; N -0.83 -0.45 1.95; O(X) 1.18 -1.23 -1.35; N -1.18 1.83 -0.41; O 0.93 1.34 -1.79; H(H) 0.61 -1.89 -1.83; Si -0.64 1.80 -2.05; Br(Y) 1.08 -2.33 1.26; Hf 1.02 -0.47 3.28; Hf 3.16 -0.95 -1.63; N -0.66 -3.05 -2.72; O 2.33 -0.21 -3.46; O -0.16 -0.89 -4.42; N 3.55 -2.87 -0.65; N 2.87 -1.64 3.26; Hf 3.87 -2.18 1.44; Si -1.23 -2.14 -4.01; O 1.71 -4.29 -2.00; O 1.72 -4.76 0.60; Si 0.15 -4.51 -2.46", "rates": {"25 °C": {"free_energy_of_reaction_eV": 1.52}, "400 °C": {"free_energy_of_reaction_eV": 2.15}, "900 °C": {"free_energy_of_reaction_eV": 2.96}}}}, {"cell": 3, "atoms_M_and_X": [17, 57], "chosen_for": "a low top", "outcome": "The path has one saddle. The barrier counts from another minimum of the molecule's, which lies 0.08 eV under the path's start. M and X stay bonded in the products.", "over_the_free_gas_and_the_bare_film_eV": {"before the top": {"r²SCAN+rVV10": 0.41, "r²SCAN": 0.85, "rev-vdW-DF2": 0.54, "PBE0-D3(BJ)": 0.34}, "top": {"r²SCAN+rVV10": 0.55, "r²SCAN": 0.99, "rev-vdW-DF2": 0.68, "PBE0-D3(BJ)": 0.48}, "products": {"r²SCAN+rVV10": 0.1, "r²SCAN": 0.54, "rev-vdW-DF2": 0.29, "PBE0-D3(BJ)": 0.04}}, "barrier_eV": {"r²SCAN+rVV10": 0.14, "r²SCAN": 0.14, "rev-vdW-DF2": 0.14, "PBE0-D3(BJ)": 0.14}, "r²SCAN+rVV10": {"zero-point_energies_to_add_eV": {"before the top": 0.06, "top": 0.02, "products": 0.14}, "top's_imaginary_wavenumber_with_the_rest_of_the_film_held_per_cm": 347, "bare_film": {"M's_neighbours_Å": "O 1.89, O 2.02, O 2.11, N 2.12, N 2.17", "X's_neighbours_Å": "Si 1.59, Hf 2.02", "angles_at_X_from_M_degrees": [104], "distances_Å": {"M–X": 2.02}, "Bader_charges": {"M": 2.54, "X": -1.48}, "gap_at_Γ_eV": {"r²SCAN+rVV10": 3.23, "PBE0-D3(BJ)": 4.96}}, "before the top": {"distances_Å": {"M–X": 2.04, "M–Y": 3.13, "Y–H": 1.44, "X–H": 2.7}, "Bader_charges": {"M": 2.53, "X": -1.5, "Y": -0.18, "H": 0.22}, "Y's_neighbours_Å": "H 1.44, Hf 3.13", "gap_at_Γ_eV": {"r²SCAN+rVV10": 3.24, "PBE0-D3(BJ)": 4.98}}, "top": {"distances_Å": {"M–X": 2.07, "M–Y": 3.04, "Y–H": 1.45, "X–H": 1.84}, "Bader_charges": {"M": 2.53, "X": -1.5, "Y": -0.23, "H": 0.27}, "gap_at_Γ_eV": {"r²SCAN+rVV10": 3.24, "PBE0-D3(BJ)": 4.97}}, "products": {"distances_Å": {"M–X": 2.21, "M–Y": 2.8, "Y–H": 2.19, "X–H": 0.99}, "Bader_charges": {"M": 2.51, "X": -1.49, "Y": -0.66, "H": 0.66}, "Y's_neighbours_Å": "Hf 2.80", "gap_at_Γ_eV": {"r²SCAN+rVV10": 3.25, "PBE0-D3(BJ)": 4.93}}, "atoms_about_M_at_the_top_Å": "Hf(M) 0.00 0.00 0.00; O 0.35 -1.69 -0.76; O(X) -0.85 0.21 1.88; O -1.99 0.48 -0.45; N 1.63 1.19 0.70; N 0.21 1.13 -1.84; Si -1.18 1.76 1.96; O -0.97 2.68 0.60; H(H) 0.13 -1.13 2.68; Br(Y) 1.08 -1.99 2.02; O -2.84 1.86 2.09; O -0.39 2.48 3.16; O 1.86 0.82 3.56; O -2.31 -2.78 2.81; O -1.05 -1.50 4.69; O 2.59 -2.42 4.40", "rates": {"25 °C": {"log10_prefactor_per_s": 13.4, "log10_rate_once_there_per_s": 11.0, "log10_rate_at_1_bar_per_s": -4.4, "its_range_over_the_methods": [-11.7, -3.1], "free_energy_of_reaction_eV": 0.69}, "400 °C": {"log10_prefactor_per_s": 13.2, "log10_rate_once_there_per_s": 12.2, "log10_rate_at_1_bar_per_s": 1.2, "its_range_over_the_methods": [-2.0, 1.8], "free_energy_of_reaction_eV": 1.28}, "900 °C": {"log10_prefactor_per_s": 13.2, "log10_rate_once_there_per_s": 12.6, "log10_rate_at_1_bar_per_s": 3.3, "its_range_over_the_methods": [1.4, 3.6], "free_energy_of_reaction_eV": 2.03}}}}], "run_times": ["r²SCAN+rVV10 relaxation of the film alone, in VASP, 3 runs (110 atoms): 228 to 423 s each on 16 vCPUs (AMD EPYC, Intel Xeon).", "a search for the reaction's paths with the learned potential PET-MAD and D3(BJ), 3 runs (112 atoms): 4,119 to 7,350 s each on 8 vCPUs (AMD EPYC, Intel Xeon).", "r²SCAN+rVV10 search for the saddle and its two sides, in VASP, with the learned potential PET-MAD choosing the steps, 7 runs (112 atoms): 771 to 14,176 s each on 16 vCPUs (AMD EPYC, Intel Xeon).", "r²SCAN+rVV10 relaxation of the products, in VASP, with the learned potential PET-MAD choosing the steps, 8 runs (112 atoms): 269 to 1,048 s each on 16 vCPUs (AMD EPYC, Intel Xeon).", "single points in r²SCAN+rVV10, then rev-vdW-DF2, then r²SCAN, then PBE0-D3(BJ), in VASP, 13 runs (2 to 112 atoms): 338 to 3,884 s each on 16 vCPUs (AMD EPYC, Intel Xeon).", "r²SCAN+rVV10 vibrations of the reacting atoms, by finite differences, in VASP, 16 runs (110 to 112 atoms): 704 to 2,005 s each on 16 vCPUs (AMD EPYC, Intel Xeon).", "r²SCAN+rVV10 single points with no spin, opposed spins and as a triplet, in VASP, 8 runs (112 atoms): 943 to 3,440 s each on 16 vCPUs (AMD EPYC, Intel Xeon).", "r²SCAN+rVV10 relaxation of the film once the gas is taken out, in VASP, with the learned potential PET-MAD choosing the steps, 7 runs (110 atoms): 294 to 625 s each on 16 vCPUs (AMD EPYC).", "r²SCAN+rVV10 relaxation and vibrations of the free gas, in VASP (2 atoms): 370 s on 16 vCPUs (AMD EPYC)."]}